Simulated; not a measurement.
{"formula": "Ag3AsS4", "space_group": "Pmn2_1", "property": "Bader charges", "method": {"name": "r²SCAN, with Bader's analysis of the density", "program": "our DFT code", "known_error": "In our tests on over 100 crystals, our DFT code's and VASP's mean charges of an element differed by 0.01 e in the median, and by about 0.3 e at most, in perchlorates, where our DFT code's match a calculation with all the electrons."}, "notes": ["A Bader charge is not an oxidation state: in a salt it's usually smaller, and in an alloy it also counts how the atoms share the space.", "Our own script averages the atoms' charges, and gives any maximum of the density on a bond between two like atoms of a non-metal or metalloid to those atoms.", "The remaining notes are on the crystal's structure and ground state.", "r²SCAN puts Cu's and Ag's filled d levels too high, so such a compound's gap is typically 0.6 to 1.1 eV too narrow, and can close."], "values": {"mean_charges_e": {"Ag": 0.46, "As": 1.16, "S": -0.64}, "mean_basin_volumes_Å3": {"Ag": 21.9, "As": 14.8, "S": 25.0}}, "structure": {"cell": {"a": 7.818, "b": 6.987, "c": 6.613}, "sites": [["Ag", "2a", 0, 0.1499, 0], ["Ag", "4b", 0.2326, 0.3091, 0.4593], ["As", "2a", 0, 0.8141, 0.4786], ["S", "2a", 0, 0.1026, 0.6098], ["S", "2a", 0, 0.8133, 0.1478], ["S", "4b", 0.2293, 0.6589, 0.5833]], "relaxed_in": "r²SCAN", "starting_structure": "a measured one from the Crystallography Open Database"}, "ground_state": {"method": "r²SCAN", "program": "our DFT code", "energy_above_hull_meV_per_atom": 0, "magnetic_order": "none"}, "run_times": {"this_property": ["Our DFT code, r²SCAN single point with Bader charges (16 atoms, 120 k-points): 33 s on 4 vCPUs (AMD EPYC)."]}}